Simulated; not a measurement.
{"formula": "Rh6IrPt", "space_group": "P4/mmm", "property": "orbital make-up of the electronic states", "method": {"name": "r²SCAN, with Löwdin's projections of the states", "program": "our DFT code", "known_error": "In our tests on 61 crystals, our DFT code and VASP agreed within 0.05 eV on a centre and 1 point on a share nine times in ten, but another choice of orbitals often changes a share by 10 to 60% of itself, and typically moves a centre by 0.1 eV, or by 0.3 for an early metal's d and 0.7 for a metal's p."}, "notes": ["Our DFT code projects the states on free atoms' orbitals, made orthogonal by Löwdin's method, and our own script averages over energy, so counts and shares are approximate.", "A shell's centre is the mean energy of the middle 80% of its filled states, over all its element's atoms, and its marks are the means around their 10% and 90% points. Its count includes its share of the bonds, so a formally empty shell has one too.", "Energies are from the Fermi level, and states are counted down to −12 eV. A shell may have gaps between its marks, so its centre is a mean and needn't be a level. Weight in a distant band can pull a mark far out, and the centre too.", "Densities of states are of both spins, and are converged to about 5%, except beside narrow peaks and in dips. Those at the Fermi level are averaged over about 0.1 eV, so beside a steep edge they take in its tail.", "The rest of the states lies in shells that aren't named, such as most elements' outer s, or in no orbital, as between the atoms. Most metals' empty p shells aren't projected on, so their neighbours' counts and shares take in part of that weight.", "These states are calculated without spin–orbit coupling, which would split Ir 5d and Pt 5d."], "structure": {"cell": {"a": 3.82, "c": 7.653}, "sites": [["Rh", "1a", 0, 0, 0], ["Rh", "1b", 0, 0, 0.5], ["Rh", "4i", 0, 0.5, 0.2453], ["Ir", "1c", 0.5, 0.5, 0], ["Pt", "1d", 0.5, 0.5, 0.5]], "relaxed_in": "r²SCAN", "starting_structure": "a calculated one from the Open Quantum Materials Database"}, "values": {"filled_shells": {"Rh 4d": {"electrons_per_atom": 8.1, "centre_eV": -3.13, "lower_mark_eV": -5.8, "upper_mark_eV": -0.7}, "Ir 5d": {"electrons_per_atom": 7.7, "centre_eV": -3.73, "lower_mark_eV": -6.0, "upper_mark_eV": -0.9}, "Pt 5d": {"electrons_per_atom": 8.8, "centre_eV": -3.89, "lower_mark_eV": -6.0, "upper_mark_eV": -1.0}}, "states_at_the_fermi_level_per_eV_per_atom": 1.16, "mean_states_per_eV_per_atom_in_ranges_from_the_fermi_level": {"−1.5 to 0 eV": 1.21, "−0.3 to 0 eV": 1.15, "0 to 0.3 eV": 1.26, "0 to 1.5 eV": 1.01}, "shares_at_the_fermi_level_percent": {"Rh 4d": 76, "Ir 5d": 10, "Pt 5d": 9, "the rest": 5}, "states_at_the_fermi_level_per_eV_per_atom_of_its_element": {"Rh 4d": 1.18, "Ir 5d": 0.92, "Pt 5d": 0.87}}, "ground_state": {"method": "r²SCAN", "program": "our DFT code", "energy_above_hull_meV_per_atom": 0, "magnetic_order": "none"}, "notes_on_the_results": {"notes": ["Within 1.5 eV of the Fermi level the density of states, per eV and atom and averaged over about 0.1 eV, is highest (1.84) at +0.45 eV. Within 1.5 eV of the Fermi level it is lowest (0.23) at the upper end of that range."]}, "run_times": {"this_property": ["Our DFT code, r²SCAN single point with density of states (8 atoms, 405 k-points, 2,601-point k-mesh for the density of states): 40 s on 4 vCPUs (AMD EPYC)."]}}